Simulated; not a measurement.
{"formula": "BaEuZnTe3", "space_group": "Cmcm", "property": "magnetic ground state among collinear orders", "method": {"name": "r²SCAN+rVV10", "program": "dft", "known_error": "On compounds whose moments are Eu's in our tests, it told rightly whether a magnet has a net moment or is an antiferromagnet in 40 of 65, gave a net moment to 25 of the 51 antiferromagnets, and gave moments to all 6 that have no magnetic order. Its competing phases and elements may have used any of our builds. Put on one zero, their energies agreed within 0.13 meV per atom in nine of ten, but about one magnetic run in fifty ended in another state."}, "notes": ["The moments are spins alone, and a site's is that within a sphere whose radius is about 0.4 of its atom's shortest bond.", "The values with spin–orbit coupling rest on a further run, with no atom moved and the spins started along c. All the others leave it out.", "The polarisation is averaged over about 0.1 eV.", "r²SCAN can make the volume of a compound of divalent Eu 5% too small."], "caution": "Some of these results are doubtful; see the notes after them.", "structure": {"cell": {"a": 4.537, "b": 14.949, "c": 12.031}, "sites": [["Ba", "4c", 0, 0.2516, 0.25], ["Eu", "4a", 0, 0, 0], ["Zn", "4c", 0, 0.5384, 0.25], ["Te", "4c", 0, 0.9303, 0.25], ["Te", "8f", 0, 0.3566, 0.5729]], "relaxed_in": "r²SCAN+rVV10", "starting_structure": "a calculated one from the Open Quantum Materials Database"}, "values": {"magnetic_order": "ferromagnetic", "kind_of_order_is_decided_in_this_method": false, "net_moment_μB_per_formula_unit": 7.0, "magnetisation_T": 0.4, "site_moments_μB": {"Eu": 6.88}, "with_spin_orbit": {"sizes_of_spin_moments_μB": {"Eu": 6.84}, "net_spin_moment_μB_per_formula_unit": 6.97}, "without_it_on_the_same_k_points": {"sizes_of_spin_moments_μB": {"Eu": 6.88}, "net_spin_moment_μB_per_formula_unit": 7.0}, "list_of_orders": [{"order": "parallel spins", "energy_meV_per_magnetic_atom": 0}, {"order": "spins opposed in none of the Eu–Eu pairs at 4.54 Å, half at 6.02 Å and none at 7.81 Å", "energy_meV_per_magnetic_atom": 0.2}, {"order": "spins opposed in none of the Eu–Eu pairs at 4.54 Å, all at 6.02 Å and all at 7.81 Å", "energy_meV_per_magnetic_atom": 0.2}, {"order": "spins opposed in none of the Eu–Eu pairs at 4.54 Å, none at 6.02 Å and all at 7.81 Å", "energy_meV_per_magnetic_atom": 0.3}]}, "ground_state": {"method": "r²SCAN+rVV10", "program": "dft", "energy_above_hull_meV_per_atom": 31}, "notes_on_the_results": {"notes": ["By their coarse meshes of k-points, the list's energies can be several meV off.", "The magnetic order is undecided, since the lowest states are too close to rank with confidence. One of them has opposed spins and no net moment, and the values are for another. The pairs that Te bridges at over 140° are Eu–Te–Eu at 6.02 Å (142°).", "This is the lowest state found from nine collinear starts. The list's distances and energies, per Eu, are from rougher runs with fewer k-points, on the structure relaxed from parallel spins. The list leaves out further states, from +0.4 up.", "The minority spin has a gap of 1.67 eV, with the Fermi level within 0.05 eV of its upper edge. r²SCAN puts europium's filled 4f states too high, which often closes a gap, and then makes its magnetic order and spin polarisation unreliable. In that functional the crystal's electrons nearly fill whole bands, so the real one may well be a semiconductor.", "r²SCAN+rVV10 can choose the wrong magnetic order in a metal."]}}